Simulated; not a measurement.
{"formula": "Ca3Al2Ge2", "space_group": "C2/m", "property": "relaxed structure and formation energy", "method": {"name": "r²SCAN", "program": "dft", "known_error": "On alloys and other crystals with few anions or none in our tests, it missed measured formation enthalpies by 0.05 eV per atom and volumes by 1.5% on average. Its competing phases and elements may have used any of our builds. Put on one zero, their energies agreed within 0.13 meV per atom in nine of ten, but about one magnetic run in fifty ended in another state."}, "notes": ["A learned potential took the relaxation's first steps, and DFT finished it. No distortion of lower symmetry was looked for, except any that an order of spins or orbitals brings, so the crystal may be unstable against one.", "The hull is built from a list of measured and predicted phases of these elements, in the same method. Most of those were relaxed by a learned potential and then loosely by DFT, which in a few left the potential's cell as it was.", "The states at the Fermi level are averaged over about 0.1 eV.", "A label such as Ca1 counts that element's sites, in the structure's order.", "The formation energy is relative to fcc Ca, fcc Al and diamond Ge."], "structure": {"cell": {"a": 11.106, "b": 4.465, "c": 7.791, "beta": 114.75}, "sites": [["Ca", "2a", 0, 0, 0], ["Ca", "4i", 0.1762, 0, 0.6224], ["Al", "4i", 0.3102, 0, 0.0692], ["Ge", "4i", 0.4696, 0, 0.652]], "relaxed_in": "r²SCAN", "before_relaxation": {"source": "a calculated one from the Alexandria database", "space_group": "C2/m", "cell": {"a": 11.143, "b": 4.486, "c": 7.766, "beta": 114.36}, "sites": [["Ca", "2a", 0, 0, 0], ["Ca", "4i", 0.1761, 0, 0.6225], ["Al", "4i", 0.3097, 0, 0.0698], ["Ge", "4i", 0.4685, 0, 0.653]]}}, "values": {"formation_energy_eV_per_atom": -0.523, "energy_above_hull_meV_per_atom": 85, "cohesive_energy_eV_per_atom": 3.55, "band_gap_eV": 0.0, "states_at_fermi_level_per_eV_per_atom": 0.31, "unenhanced_sommerfeld_coefficient_mJ_per_K2_per_mol_of_atoms": 0.73, "density_g_per_cm3": 3.02, "volume_Å3_per_atom": 25.06, "magnetic_order": "none", "dimensions_of_bonding": 3, "is_polar": false, "nearest_neighbours_Å": {"Al–Ge": 2.5, "Ca–Ge": 3.05, "Ca–Al": 3.16}, "neighbours": {"Ca1": "6 Al (2 at 3.26 and 4 at 3.27 Å) and 4 Ge at 3.42 Å", "Ca2": "5 Ge (2 at 3.05, 1 at 3.17 and 2 at 3.28 Å), 3 Al (1 at 3.16 and 2 at 3.24 Å) and 3 Ca (1 at 3.56 and 2 at 3.73 Å)", "Al": "1 Ge at 2.50 Å, 2 Al at 2.59 Å and 6 Ca at 3.16 to 3.27 Å", "Ge": "1 Al at 2.50 Å, 1 Ge at 2.72 Å and 7 Ca at 3.05 to 3.42 Å"}, "lowest_mixture_of_other_formulas": [{"formula": "Ca10Al6Ge9", "space_group": "R-3m", "share_of_atoms": 0.649, "formation_energy_eV_per_atom": -0.635, "structure_is_from": "the Materials Project"}, {"formula": "CaAl2", "space_group": "Fd-3m", "share_of_atoms": 0.195, "formation_energy_eV_per_atom": -0.363, "structure_is_from": "the Materials Project"}, {"formula": "Ca2Ge", "space_group": "Pnma", "share_of_atoms": 0.156, "formation_energy_eV_per_atom": -0.723, "structure_is_from": "the Materials Project"}], "energy_above_that_mixture_meV_per_atom": 73}, "notes_on_the_results": {"notes": ["The crystal lies 85 meV per atom above another structure of this formula, one from the Materials Project in space group Immm. That structure has a formation energy of −0.608 eV per atom and 24.8 Å³ per atom, and is listed with 7 atoms in its primitive cell. On its own mesh of k-points, that structure's gap is zero in r²SCAN. The Materials Project or the COD lists a sample in that space group.", "No moments survive from a start with parallel spins."]}, "run_times": {"relaxation_and_ground_state": ["The learned potential PET-MAD, first guess at the structure, which DFT may not use (7 atoms): 14 s on 4 vCPUs (AMD EPYC).", "r²SCAN single point, 3 runs (7 atoms): from 12 s (192 k-points, light settings) to 20 s (192 k-points, spin-polarised, light settings) on 4 vCPUs (Intel Xeon), summing to 45 s.", "r²SCAN single point (7 atoms, 525 k-points): 9 s on 16 vCPUs (Intel Xeon).", "r²SCAN relaxation (7 atoms, 240 k-points, 6 steps): 23 s on 16 vCPUs (Intel Xeon).", "r²SCAN single point with band energies (7 atoms, 288 k-points, bands at 386 k-points): 14 s on 16 vCPUs (Intel Xeon).", "Together these used 16 vCPU-minutes."]}}